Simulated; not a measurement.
{"formula": "C24H24MnN6O10", "space_group": "P-1", "property": "relaxed structure and formation energy", "method": {"name": "r²SCAN+rVV10", "program": "dft", "known_error": "On molecular and organic crystals with hydrogen in our tests, none with a Hubbard U, it put 14 formation energies 0.1 eV per atom below their measured enthalpies, and made volumes 5% too small, on average. Its competing phases and elements may have used any of our builds. Put on one zero, their energies agreed within 0.13 meV per atom in nine of ten, but about one magnetic run in fifty ended in another state."}, "notes": ["The hull is built from a list of measured and predicted phases of these elements, in the same method. Most of those were relaxed by a learned potential and then loosely by DFT, which in a few left the potential's cell as it was.", "In our tests the cohesive energies of 22 transition metals missed by 0.4 eV per atom on average, and a compound carries its elements' errors in proportion.", "The formation energy leaves out zero-point energy, which matters with so much hydrogen, and in our tests those of compounds rich in N–H bonds lay 0.06 to 0.19 eV per atom below their measured enthalpies.", "The cohesive energy is relative to free atoms, and not to free molecules.", "An organic compound can lie far above the hull and still keep, since its bonds change only over high barriers.", "The groups are judged by their atoms' distances, and leave out bonds to metals.", "A label such as N1 counts that element's sites, in the structure's order.", "The formation energy is relative to N₂ molecules, H₂ molecules, antiferromagnetic δ-Mn (lower in r²SCAN+rVV10 than its usual form), graphite and O₂ molecules.", "Our list of phases has no other structure of this formula, so none was compared.", "Without a U, the gap in r²SCAN+rVV10 of a compound with moments on an open d shell can be several times too narrow.", "r²SCAN+rVV10 can choose the wrong magnetic order, or give one to a crystal that really has none."], "caution": "Some of these results are doubtful; see the notes after them.", "structure": {"cell": {"a": 7.311, "b": 8.94, "c": 10.068, "alpha": 74.75, "beta": 71.91, "gamma": 81.34}, "sites": [["N", "2i", 0.0759, 0.848, 0.8467], ["N", "2i", 0.2304, 0.5439, 0.5696], ["N", "2i", 0.3452, 0.1953, 0.8229], ["H", "2i", 0.0469, 0.0251, 0.674], ["H", "2i", 0.1146, 0.6547, 1.0031], ["H", "2i", 0.1317, 0.8586, 0.4996], ["H", "2i", 0.164, 0.7886, 0.2071], ["H", "2i", 0.2019, 0.4718, 0.8434], ["H", "2i", 0.2924, 0.4402, 0.6134], ["H", "2i", 0.2854, 0.5795, 0.16], ["H", "2i", 0.2828, 0.2496, 0.5568], ["H", "2i", 0.3349, 0.8788, 0.094], ["H", "2i", 0.3963, 0.3676, 0.03], ["H", "2i", 0.3985, 0.0415, 0.4266], ["H", "2i", 0.4523, 0.0989, 0.1634], ["Mn", "1a", 0, 0, 0], ["C", "2i", 0.0815, 0.9012, 0.708], ["C", "2i", 0.1196, 0.6954, 0.8908], ["C", "2i", 0.1291, 0.8086, 0.6099], ["C", "2i", 0.1688, 0.5938, 0.8015], ["C", "2i", 0.1749, 0.6495, 0.6567], ["C", "2i", 0.2055, 0.5628, 0.4369], ["C", "2i", 0.279, 0.4304, 0.3662], ["C", "2i", 0.3094, 0.4612, 0.2178], ["C", "2i", 0.3121, 0.2781, 0.4412], ["C", "2i", 0.3718, 0.3426, 0.1454], ["C", "2i", 0.3754, 0.1598, 0.3678], ["C", "2i", 0.4049, 0.1913, 0.2203], ["O", "2i", 0.1242, 0.6821, 0.3801], ["O", "2i", 0.1734, 0.1834, 0.8252], ["O", "2i", 0.2025, 0.8557, 0.1101], ["O", "2i", 0.4082, 0.1148, 0.9231], ["O", "2i", 0.4466, 0.2877, 0.7216]], "relaxed_in": "r²SCAN+rVV10", "before_relaxation": {"source": "a measured one from the Crystallography Open Database", "space_group": "P-1", "cell": {"a": 7.485, "b": 9.126, "c": 10.096, "alpha": 75.44, "beta": 73.03, "gamma": 82.58}, "sites": [["N", "2i", 0.0789, 0.8489, 0.8456], ["N", "2i", 0.2295, 0.5491, 0.5703], ["N", "2i", 0.3396, 0.1934, 0.8275], ["H", "2i", 0.055, 0.004, 0.677], ["H", "2i", 0.12, 0.661, 0.985], ["H", "2i", 0.142, 0.853, 0.512], ["H", "2i", 0.174, 0.804, 0.19], ["H", "2i", 0.192, 0.499, 0.837], ["H", "2i", 0.276, 0.466, 0.608], ["H", "2i", 0.281, 0.563, 0.171], ["H", "2i", 0.287, 0.267, 0.542], ["H", "2i", 0.317, 0.896, 0.087], ["H", "2i", 0.384, 0.369, 0.048], ["H", "2i", 0.39, 0.075, 0.423], ["H", "2i", 0.436, 0.121, 0.177], ["Mn", "1a", 0, 0, 0], ["C", "2i", 0.0879, 0.8984, 0.707], ["C", "2i", 0.1201, 0.7001, 0.8889], ["C", "2i", 0.1343, 0.8076, 0.6103], ["C", "2i", 0.1683, 0.6011, 0.8004], ["C", "2i", 0.1758, 0.6536, 0.6568], ["C", "2i", 0.2084, 0.5673, 0.4368], ["C", "2i", 0.2766, 0.4358, 0.3677], ["C", "2i", 0.3051, 0.4637, 0.2212], ["C", "2i", 0.308, 0.2887, 0.4415], ["C", "2i", 0.3639, 0.3471, 0.1503], ["C", "2i", 0.3682, 0.1731, 0.3697], ["C", "2i", 0.3956, 0.2016, 0.2244], ["O", "2i", 0.1363, 0.6838, 0.3779], ["O", "2i", 0.1708, 0.1826, 0.8337], ["O", "2i", 0.1986, 0.8663, 0.1112], ["O", "2i", 0.4116, 0.1058, 0.9159], ["O", "2i", 0.4307, 0.2927, 0.7338]]}}, "values": {"formation_energy_eV_per_atom": -0.282, "energy_above_hull_meV_per_atom": 302, "cohesive_energy_eV_per_atom": 4.93, "band_gap_eV": 1.65, "gap_is_direct": false, "least_direct_gap_eV": 1.75, "density_g_per_cm3": 1.69, "volume_Å3_per_atom": 9.26, "magnetic_order": "ferromagnetic", "kind_of_order_is_decided_in_this_method": false, "net_moment_μB_per_formula_unit": 5.0, "covalent_groups_of_non_metals_per_formula_unit": {"C12H10N2O": 2, "NO3": 2, "H2O": 2}, "dimensions_of_bonding": 0, "is_polar": false, "nearest_neighbours_Å": {"H–O": 0.98, "N–H": 1.02, "H–C": 1.08, "C–O": 1.23, "N–O": 1.24, "N–C": 1.34, "C–C": 1.38, "Mn–O": 2.19}, "neighbours": {"N1": "2 C at 1.34 Å (117° apart) and 1 Mn at 2.21 Å", "N2": "1 H at 1.02 Å and 2 C at 1.37 and 1.39 Å (C–N–C 127°)", "N3": "3 O (1 at 1.24, 1 at 1.25 and 1 at 1.27 Å)", "H1, H2, H3, H5, H7, H8, H10, H11 and H12": "1 C at 1.08 to 1.09 Å", "H4": "1 O at 0.98 Å, facing 1 O at 1.71 Å (O–H···O 172°)", "H6": "1 N at 1.02 Å, facing 1 O at 1.96 Å (N–H···O 161°)", "H9": "1 O at 0.98 Å, facing 1 O at 1.84 Å (O–H···O 170°)", "Mn": "4 O (2 at 2.19 and 2 at 2.26 Å) and 2 N at 2.21 Å [MnO₄N₂ octahedron, angles 74 to 106°]", "C1 and C2": "1 H at 1.08 to 1.09 Å, 1 N at 1.34 Å and 1 C at 1.38 Å (N–C–C 123 to 124°)", "C3, C4, C8, C9, C10, C11 and C12": "1 H at 1.08 Å and 2 C at 1.38 to 1.40 Å (C–C–C 119 to 121°)", "C5": "1 N at 1.39 Å and 2 C at 1.40 Å", "C6": "1 O at 1.23 Å, 1 N at 1.37 Å and 1 C at 1.49 Å", "C7": "3 C (2 at 1.40 and 1 at 1.49 Å)", "O1": "1 C at 1.23 Å", "O2": "1 N at 1.27 Å and 1 Mn at 2.26 Å (N–O–Mn 119°)", "O3": "2 H at 0.98 Å (106° apart) and 1 Mn at 2.19 Å", "O4 and O5": "1 N at 1.24 to 1.25 Å"}, "lowest_mixture_of_other_formulas": [{"formula": "C", "share_of_atoms": 0.327}, {"formula": "NH4CH2O2N", "space_group": "Ibam", "share_of_atoms": 0.296, "formation_energy_eV_per_atom": -0.731, "structure_is_from": "the Materials Project"}, {"formula": "(NH4)2CO3·H2O", "space_group": "Pnma", "share_of_atoms": 0.262, "formation_energy_eV_per_atom": -0.855, "structure_is_from": "OQMD"}, {"formula": "MnO(OH)", "space_group": "P2_1/c", "share_of_atoms": 0.061, "formation_energy_eV_per_atom": -1.754, "structure_is_from": "the Materials Project"}, {"formula": "NH3·H2O", "space_group": "Pbca", "share_of_atoms": 0.054, "formation_energy_eV_per_atom": -0.675}], "energy_above_that_mixture_meV_per_atom": 302}, "measured": ["Measured at 200 K: a = 7.485 Å, b = 9.126 Å, c = 10.096 Å, α = 75.44°, β = 73.03° and γ = 82.58° (Journal of the American Chemical Society, 2002; COD 4114848). The relaxed volume is 5.6% smaller. In the measured cell, the relaxed fractional coordinates put every atom but H within 0.16 Å of its measured place, and every H within 0.30 Å. A measured place of H is often rough, above all where it was found with X-rays, which hardly see H and put it too near the atom that it is bonded to."], "notes_on_the_results": {"notes": ["DFT reaches this structure both by itself and after a learned potential has taken the relaxation's first steps. No distortion of lower symmetry was looked for, except any that an order of spins or orbitals brings, so the crystal may be unstable against one.", "Its volume ends 6% smaller than in the measured structure from which it began. The calculation leaves out thermal and zero-point expansion.", "Through its 3 O, N3 shares a corner with 1 Mn. Through its 4 O, Mn shares corners with 2 N. That count leaves out C.", "The strongest bonds, judged by their lengths, form separate MnC₂₄O₁₀N₆H₂₄ groups, and the shortest contact between those is H–O at 1.71 Å. Between atoms other than H it is O–O at 2.68 Å.", "The magnetic order is undecided, since the lowest states are too close to rank with confidence. The spins lie 7.3 Å or more apart and hardly couple, so they would be paramagnetic at all but the lowest temperatures.", "The band gap runs from the top of the valence bands at the zone-boundary point k = (0.5, 0, 0) in the majority spin to the bottom of the conduction bands at the zone-boundary point k = (0.5, 0, 0) in the other. The least direct gap within one spin lies at the zone-boundary point k = (0.5, 0, 0). Here k is in the reciprocal axes of the conventional cell."]}, "run_times": {"relaxation_and_ground_state": ["The learned potential PET-OMat, first guess at the structure, which DFT may not use (65 atoms): 37 s on 4 vCPUs (AMD EPYC).", "r²SCAN+rVV10 single point, 17 runs (spin-polarised): from 8 s (65 atoms, 12 k-points, light settings) to 2.0 min (65 atoms, 90 k-points) on 16 vCPUs, summing to 9.0 min.", "r²SCAN+rVV10 relaxation, 6 runs (spin-polarised): from 23 s (65 atoms, 18 k-points, 2 steps) to 2.2 min (65 atoms, 90 k-points, 2 steps) on 16 vCPUs, summing to 5.4 min.", "r²SCAN+rVV10 single point with band energies, 3 runs (65 atoms, 90 k-points, spin-polarised): from 89 s (bands at 15 k-points) to 2.6 min (bands at 79 k-points) on 16 vCPUs (Intel Xeon), summing to 5.6 min.", "Together these used 5.4 vCPU-hours."]}}